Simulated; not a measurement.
{"formula": "Ru4Ir5", "space_group": "I4/mmm", "property": "orbital make-up of the electronic states", "method": {"name": "r²SCAN, with Löwdin's projections of the states", "program": "our DFT code", "known_error": "In our tests on 61 crystals, our DFT code and VASP agreed within 0.05 eV on a centre and 1 point on a share nine times in ten, but another choice of orbitals often changes a share by 10 to 60% of itself, and typically moves a centre by 0.1 eV, or by 0.3 for an early metal's d and 0.7 for a metal's p."}, "notes": ["Our DFT code projects the states on free atoms' orbitals, made orthogonal by Löwdin's method, and our own script averages over energy, so counts and shares are approximate.", "A shell's centre is the mean energy of the middle 80% of its filled states, over all its element's atoms, and its marks are the means around their 10% and 90% points. Its count includes its share of the bonds, so a formally empty shell has one too.", "Energies are from the Fermi level, and states are counted down to −12 eV. A shell may have gaps between its marks, so its centre is a mean and needn't be a level. Weight in a distant band can pull a mark far out, and the centre too.", "Densities of states are of both spins, and are converged to about 5%, except beside narrow peaks and in dips. Those at the Fermi level are averaged over about 0.1 eV, so beside a steep edge they take in its tail.", "The rest of the states lies in shells that aren't named, such as most elements' outer s, or in no orbital, as between the atoms. Most metals' empty p shells aren't projected on, so their neighbours' counts and shares take in part of that weight.", "These states are calculated without spin–orbit coupling, which would split Ir 5d."], "values": {"filled_shells": {"Ru 4d": {"electrons_per_atom": 7.1, "centre_eV": -3.3, "lower_mark_eV": -6.2, "upper_mark_eV": -0.8}, "Ir 5d": {"electrons_per_atom": 7.8, "centre_eV": -3.83, "lower_mark_eV": -6.5, "upper_mark_eV": -0.9}}, "states_at_the_fermi_level_per_eV_per_atom": 0.87, "mean_states_per_eV_per_atom_in_ranges_from_the_fermi_level": {"−1.5 to 0 eV": 1.03, "−0.3 to 0 eV": 0.85, "0 to 0.3 eV": 0.83, "0 to 1.5 eV": 1.11}, "shares_at_the_fermi_level_percent": {"Ir 5d": 48, "Ru 4d": 47, "the rest": 6}, "states_at_the_fermi_level_per_eV_per_atom_of_its_element": {"Ru 4d": 0.91, "Ir 5d": 0.75}}, "structure": {"cell": {"a": 8.096, "c": 3.813}, "sites": [["Ru", "8i", 0.3372, 0, 0], ["Ir", "2a", 0, 0, 0], ["Ir", "8h", 0.332, 0.332, 0]], "relaxed_in": "r²SCAN", "starting_structure": "a calculated one from the Alexandria database"}, "ground_state": {"method": "r²SCAN", "program": "our DFT code", "energy_above_hull_meV_per_atom": 27, "magnetic_order": "none"}, "notes_on_the_results": {"notes": ["Within 1.5 eV of the Fermi level the density of states, per eV and atom and averaged over about 0.1 eV, is highest (1.61) at +1.25 eV. Within 1.5 eV of the Fermi level it is lowest (0.80) at +0.35 eV."]}, "run_times": {"this_property": ["Our DFT code, r²SCAN single point with density of states (9 atoms, 10×10×10 k-mesh, 19×19×19 k-mesh for the density of states): 75 s on 16 vCPUs (Intel Xeon)."]}}